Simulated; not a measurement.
{"formula": "K3NdAs2S8", "space_group": "C2/c", "property": "refractive index and optical absorption", "method": {"name": "r²SCAN+rVV10 by independent particles, moved to HSE06's gap, without excitons, local fields, phonons or spin–orbit coupling", "program": "our DFT code"}, "notes": ["Local fields, which are strong in a molecule or a molecular ion, would lower the index most along its bonds, and can halve the birefringence. The 4f electrons of Nd are held in the core, so every transition from or to them is missing, and the real crystal can absorb light below these onsets.", "The onsets share the error of HSE06's gap. In our tests on six semiconductors with 4f electrons in the core, HSE06's gap was narrower than the measured one, mostly an edge of absorption, by 0.35 eV on average and by up to 0.6.", "Coordinates of k are in the reciprocal axes of the conventional cell.", "The remaining notes are on the crystal's structure and ground state.", "Nd is calculated as trivalent, with its 4f electrons held in the core, so their moment and levels are left out. Its PAW file is pslibrary's, regenerated with an added f projector that was set by agreement with VASP.", "The gap in r²SCAN+rVV10 is typically 20 to 30% too narrow, by our tests."], "structure": {"cell": {"a": 10.399, "b": 18.656, "c": 8.76, "beta": 116.27}, "sites": [["K", "4a", 0, 0, 0], ["K", "4e", 0, 0.2364, 0.25], ["K", "4e", 0, 0.4965, 0.25], ["Nd", "4e", 0, 0.7433, 0.25], ["As", "8f", 0.2189, 0.379, 0.1067], ["S", "8f", 0.0109, 0.3587, 0.5123], ["S", "8f", 0.1854, 0.1749, 0.6475], ["S", "8f", 0.2006, 0.1701, 0.0607], ["S", "8f", 0.2451, 0.0084, 0.8708]], "relaxed_in": "r²SCAN+rVV10", "starting_structure": "a measured one from the Crystallography Open Database"}, "values": {"refractive_index_at_long_wavelengths": 2.11, "electronic_permittivity": 4.46, "refractive_index_at_589_nm": 2.2, "refractive_index_at_589_nm_by_polarisation": {"at 30° from a": 2.14, "at 57° from c": 2.21, "along b": 2.26}, "birefringence_at_long_wavelengths": 0.092, "birefringence_at_589_nm": 0.123, "abbe_number": 15, "onset_of_direct_absorption_at_1_per_μm_eV": 3.2, "onset_above_band_gap_eV": 0.45, "onset_of_direct_absorption_at_10_per_μm_eV": 3.58, "direct_absorption_at_589_nm_per_μm": 0, "efficiency_of_an_ideal_solar_cell_0.5_μm_thick_by_direct_absorption_percent": 2.7}, "ground_state": {"method": "r²SCAN+rVV10", "program": "our DFT code", "energy_above_hull_meV_per_atom": 0, "magnetic_order_without_4f_moments": "none"}, "notes_on_the_results": {"notes": ["Every transition is moved up by 0.77 eV, which makes the least direct gap 2.91 eV, as in HSE06. The band gap in HSE06 is 2.75 eV, and without phonons nothing is absorbed between the two.", "The transition across r²SCAN+rVV10's least direct gap, at the zone-boundary point k = (0, 1, 0), is forbidden or nearly so: its Kane energy 2|p|²/m is under 0.01 eV. The first transition at that point whose mean Kane energy is 1 eV or more lies 1.97 eV higher.", "Some polarisation reaches 1 per μm at 3.09 eV, and at 3.37 eV all of them do, a spread of 0.28 eV. The first polarisation lies along b and the last along c, 90° apart.", "Up to 10 eV, the mean ε₂, smoothed, has peaks of 2.0 at 4.0 eV, 8.9 at 7.5 eV and 5.7 at 9.4 eV.", "Sunlight (AM1.5G) offers 3.5 mA/cm² above the band gap of 2.75 eV, of which a film 500 nm thick on a mirror, with no reflection at its front, absorbs 1.2 by direct transitions. With only the radiative loss of a perfect absorber with that gap, a film's efficiency would be 2.7%."], "on_the_method": {"known_error": "We have no test with 4f electrons held in the core, and in our tests on 54 other crystals with direct gaps over 1.2 eV, it missed the refractive index measured below the gap by 3% on average."}}, "run_times": {"this_property": ["Our DFT code, HSE06 single point with band energies (28 atoms, 12 k-points, bands at 3 k-points): 3.4 min on 32 vCPUs (AMD EPYC).", "Our DFT code, r²SCAN+rVV10 single point with independent-particle optics, 2 runs (28 atoms, 24 k-points): 38 s (1 k-point for the optics, 60 empty bands) and 7.5 min (146 empty bands) on 16 vCPUs (AMD EPYC).", "Together these used 4.0 vCPU-hours."]}}